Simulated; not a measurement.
{"formula": "AuSbAs2", "space_group": "R3m", "property": "Bader charges", "method": {"name": "r²SCAN, with Bader's analysis of the density", "program": "our DFT code", "known_error": "In our tests on over 100 crystals, our DFT code's and VASP's mean charges of an element differed by 0.01 e in the median, and by about 0.3 e at most, in perchlorates, where our DFT code's match a calculation with all the electrons."}, "notes": ["Sites are numbered by element in the order of the structure's list, and are given only where an element's atoms differ by 0.05 e or more.", "A Bader charge is not an oxidation state: in a salt it's usually smaller, and in an alloy it also counts how the atoms share the space.", "Our own script averages the atoms' charges, and gives any maximum of the density on a bond between two like atoms of a non-metal or metalloid to those atoms.", "Electrons between the atoms, as in an electride, count as an atom's unless the density has a maximum there.", "The values leave out spin–orbit coupling."], "structure": {"cell": {"a": 3.895, "c": 19.647}, "sites": [["Au", "3a", 0, 0, 0], ["Sb", "3a", 0, 0, 0.2469], ["As", "3a", 0, 0, 0.49], ["As", "3a", 0, 0, 0.7438]], "relaxed_in": "r²SCAN", "starting_structure": "a calculated one from the Alexandria database"}, "values": {"mean_charges_e": {"Au": -0.41, "Sb": 0.51, "As": -0.05}, "charges_of_unlike_sites_e": {"As1": -0.18, "As2": 0.09}, "mean_basin_volumes_Å3": {"Au": 22.5, "Sb": 22.7, "As": 20.4}}, "ground_state": {"method": "r²SCAN", "program": "our DFT code", "energy_above_hull_meV_per_atom": 126, "magnetic_order": "none"}, "notes_on_the_results": {"notes": ["The remaining notes are on the crystal's structure and ground state.", "Another structure of this formula, one from Alexandria in space group C2/m, lies 91 meV per atom below the crystal."]}, "run_times": {"this_property": ["Our DFT code, r²SCAN single point with Bader charges (4 atoms, 2,916 k-points): 64 s on 4 vCPUs (Intel Xeon)."]}}